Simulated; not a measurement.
{"formula": "Ag6In3Ga2", "space_group": "P-1", "property": "Bader charges", "method": {"name": "r²SCAN, with Bader's analysis of the density", "program": "our DFT code", "known_error": "In our tests on over 100 crystals, our DFT code's and VASP's mean charges of an element differed by 0.01 e in the median, and by about 0.3 e at most, in perchlorates, where our DFT code's match a calculation with all the electrons."}, "notes": ["Sites are numbered by element in the order of the structure's list, and are given only where an element's atoms differ by 0.05 e or more.", "A Bader charge is not an oxidation state: in a salt it's usually smaller, and in an alloy it also counts how the atoms share the space.", "Our own script averages the atoms' charges, and gives any maximum of the density on a bond between two like atoms of a non-metal or metalloid to those atoms.", "Electrons between the atoms, as in an electride, count as an atom's unless the density has a maximum there."], "structure": {"cell": {"a": 5.197, "b": 6.762, "c": 7.182, "alpha": 70.08, "beta": 67.93, "gamma": 75.77}, "sites": [["Ag", "2i", 0.0864, 0.7884, 0.6409], ["Ag", "2i", 0.0961, 0.6103, 0.2887], ["Ag", "2i", 0.4193, 0.9416, 0.2203], ["In", "1a", 0, 0, 0], ["In", "2i", 0.3083, 0.4231, 0.9211], ["Ga", "2i", 0.3666, 0.2124, 0.4544]], "relaxed_in": "r²SCAN", "starting_structure": "a calculated one from the Alexandria database"}, "values": {"mean_charges_e": {"Ag": -0.24, "In": 0.33, "Ga": 0.22}, "charges_of_unlike_sites_e": {"In1": 0.38, "In2": 0.31}, "mean_basin_volumes_Å3": {"Ag": 19.7, "In": 21.5, "Ga": 17.4}}, "ground_state": {"method": "r²SCAN", "program": "our DFT code", "energy_above_hull_meV_per_atom": 67, "magnetic_order": "none"}, "run_times": {"this_property": ["Our DFT code, r²SCAN single point with Bader charges (11 atoms, 420 k-points): 74 s on 16 vCPUs (Intel Xeon)."]}}